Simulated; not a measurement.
{"step": "SiClN(CH3)2* → N(CH3)2* + SiCl*", "face": "NiSi(111)", "about": "Part of a network of reactions for the thermal atomic layer deposition of NiSi on itself. The slab was cut from the crystal at rev-vdW-DF2's lattice (a = 5.156, b = 3.364, c = 5.600 Å), and is 8.2 Å thick, with its lowest 57% of atoms held and Ni and Si outermost. In rev-vdW-DF2 it had the lowest surface energy, by only 1 to 3%, of 39 endings of 9 low-index faces that aren't polar, each in its smallest cell, at chemical potentials midway between those of the film's equilibria with its two neighbouring solids. In rev-vdW-DF2's tests of this slab with Cl, CO and an adatom, a finer k-mesh than the energies' moved an energy of adsorption by up to 0.01 eV (0.8%), a wider cell (where the site was the same) by 0.009 eV (0.7%), and more held layers by 0.03 eV (2.3%), where the percentages are of those energies' mean size.", "method": "Plane-wave PAW DFT in our DFT code. rev-vdW-DF2 made the structures and vibrations, from starts that learned potentials proposed, and r²SCAN+rVV10, optB88-vdW and RPBE are single points on those structures. optB88-vdW is close kin to rev-vdW-DF2, so their agreement shows little, and RPBE has no dispersion, so it binds large fragments too weakly. A star marks what is adsorbed. Each fragment is alone in its cell on a clean face, where a film that grows is crowded and rough. Energies are electronic, with no zero-point energy unless they say so. The slab is Ni42Si48, with its lowest 51 atoms held, in a cell of 1.16 nm² by 25 Å, with a dipole correction. Its k-mesh is 2×2 shifted for structures and 3×3 shifted for energies, which are extrapolated from a Gaussian smearing of 0.2 eV. Each energy had a search for lower electronic states. rev-vdW-DF2's also tested for a magnet, and the other methods have spin only where it found one. Wavenumbers are with the slab held still, so by the reduced mass the stretch of a bond to one of its atoms is too low, by up to about half where that atom is much the lighter. Reactants and products are each at their lowest found, and apart, from runs that aren't among those timed here. Atoms count as bonded within 1.22 times the sum of their covalent radii plus 0.1 Å, and hollows of different stacking aren't told apart.", "search": "The learned potential PET-MAD began 18 scans and 40 guesses with the bonds half made, and refined the lowest, which it also tried at 24 other places. Another learned potential climbed from 32 copies of the lowest tops. DFT tried 2 of the lowest paths, and a lower one may exist. Moves between sites and conformers are taken to be faster than the step. One calculator jumped between all these structures, which is the likely cause of any warning on its trajectory's energy.", "known_errors": ["Against 15 barriers of small molecules on Ru, Rh, Ir and NiAl, derived from measurements (three are those of functionals that match molecular beams, one of them RPBE), the mean absolute error was 0.41 eV (46% of the mean size) in rev-vdW-DF2, 0.50 (55%) in r²SCAN+rVV10, 0.35 (39%) in optB88-vdW and 0.16 (18%) in RPBE. On average rev-vdW-DF2 put the 7 from the gas 0.56 eV (77%) too low, the 5 splittings on the surface 0.29 eV (31%) too low and the 3 recombinations 0.28 eV (22%) too high. In rev-vdW-DF2, 29 differences between them of over 0.2 eV (0.87 on average) were 58% off, and 86% had the right sign. So rev-vdW-DF2 missed our pass mark (0.2 eV and 25%, with differences under 50% off and 85% right in sign). RPBE met it. Trends between faces are barely tested. No measured case had a halogen, a precursor or a large ligand, or was on Mo or a silicide.", "A random 162 steps were searched again on PET-MAD alone, about three times as hard and from another seed. In rev-vdW-DF2 its top was over 0.1 eV lower (about 14% of a typical barrier) in 24, and that much higher in 11. Only 10 of the lower ones were converged saddles that lead to the products, and those were at most 0.5 eV lower.", "As a test of the program alone, VASP made r²SCAN+rVV10 single points on the same structures for 1099 steps of smaller fragments without spin. Its barriers differed from our DFT code's by a mean 0.004 eV (0.6% of their mean size), and by at most 0.03."], "outcome": "The top is a saddle that was converged on DFT's forces, with a negative curvature along its mode. DFT relaxations from its two sides gave the structures before and after it. Those could stop at 0.05 eV/Å, so either may be a shelf and no true minimum.", "top_above_the_reactants_eV": {"rev-vdW-DF2": 0.43, "r²SCAN+rVV10": 0.45, "optB88-vdW": 0.43, "RPBE": 0.28, "range": "0.17 eV, 43% of their mean size (0.02 eV without RPBE)"}, "reaction_energy_eV": {"rev-vdW-DF2": -0.28, "r²SCAN+rVV10": -0.3, "optB88-vdW": -0.3, "RPBE": -0.59, "range": "0.31 eV, 84% of their mean size (0.02 eV without RPBE)", "signs": "agree"}, "rates": {"about": "By transition-state theory, at kT/h over the highest in free energy of the top and the two sides, with no tunnelling, diffusion or count of equivalent paths. Where two fragments meet, a constant is per site, and is to be multiplied by both coverages. The adsorbate's atoms vibrate harmonically on a rigid slab, with imaginary modes and those under 50 cm⁻¹ raised to that, which understates the entropy of what is loosely bound.", "°C": [200, 300, 400], "forward": {"rev-vdW-DF2_zero_point_change_to_the_top_eV": -0.03, "rev-vdW-DF2_prefactor_over_the_top_at_300_°C_per_s": "7.9e+12", "log10_rate_constant_per_s": {"rev-vdW-DF2": [8.6, 9.4, 9.9], "r²SCAN+rVV10": [8.3, 9.2, 9.7], "optB88-vdW": [8.6, 9.3, 9.9], "RPBE": [10.2, 10.7, 11.0], "range": [1.9, 1.5, 1.3], "range_without_RPBE": [0.3, 0.2, 0.2]}}, "backward": {"rev-vdW-DF2_zero_point_change_to_the_top_eV": 0.02, "rev-vdW-DF2_prefactor_over_the_top_at_300_°C_per_s": "2.3e+11", "log10_rate_constant_per_s": {"rev-vdW-DF2": [3.7, 5.0, 5.9], "r²SCAN+rVV10": [3.1, 4.5, 5.5], "optB88-vdW": [3.4, 4.8, 5.7], "RPBE": [1.9, 3.5, 4.7], "range": [1.8, 1.5, 1.2], "range_without_RPBE": [0.6, 0.5, 0.4]}}}, "in_rev-vdW-DF2": {"apart": {"SiClN(CH3)2*": "N to 1 Si; Si to 1 Ni and 2 Si", "N(CH3)2*": "N to 1 Si", "SiCl*": "Si to 2 Ni and 3 Si"}, "along_the_path": {"before": {"eV_against_the_top_on_the_structures_mesh": -0.37, "parting_N5–Si10_Å": 1.94, "bonded": "N to 1 Si; Si to 1 Ni and 3 Si"}, "top": {"eV_against_the_top_on_the_structures_mesh": 0.0, "parting_N5–Si10_Å": 3.31, "bonded": "N to 1 Si; Si to 2 Ni and 3 Si"}, "after": {"eV_against_the_top_on_the_structures_mesh": -0.03, "parting_N5–Si10_Å": 3.41, "bonded": "N to 1 Ni and 1 Si; Si to 2 Ni and 3 Si"}}, "at_the_top": {"bonds_to_the_slab_Å": {"N5–Si(s)": [1.78], "Si10–Si(s)": [2.35, 2.36, 2.62], "Si10–Ni(s)": [2.44, 2.44]}, "own_bonds_Å": {"C1–N5": 1.47, "N5–C6": 1.46, "Si10–Cl11": 2.11}, "bader_charge_e": -0.81, "bader_charges_e": {"C1": 0.32, "N5": -1.36, "C6": 0.33, "Si10": 0.54, "Cl11": -0.73}, "work_function_eV": {"clean": 4.92, "with_it": 4.51}, "d_band_centre_of_the_bonded_atoms_when_clean_eV": -2.1, "largest_move_of_a_slab_atom_Å": 0.3, "wavenumbers_cm-1": "19 73 87 109 149 156 180 236 242 288 299 314 338 479 519 928 1029 1067 1110 1127 1227 1385 1408 1410 1423 1433 1451 2898 2910 2953 2964 3004 3008", "structure_Å": "C1 0.00 0.00 2.59; H2 -0.27 0.75 3.36; H3 0.40 -0.90 3.09; H4 0.78 0.43 1.95; N5 -1.18 -0.36 1.80; C6 -2.18 -0.99 2.67; H7 -1.77 -1.92 3.09; H8 -3.10 -1.23 2.11; H9 -2.45 -0.32 3.50; Si10 -3.82 1.19 0.55; Cl11 -3.65 2.02 2.48; Si(s) -1.39 0.28 0.16; Ni(s) -2.36 1.96 -1.25; Si(s) -4.44 3.01 -0.79; Si(s) -4.76 -0.87 -0.14; Ni(s) -6.12 1.22 -0.26"}}, "doubts": ["Some of these results are doubtful; see the notes after them."], "notes_on_the_results": {"doubts": ["SiClN(CH3)2* moves an atom of the slab by 0.79 Å, so it doesn't simply lie on the face as that was cut.", "On a rigid slab the saddle has no imaginary mode, so its lowest one is left out of the rates."]}, "run_times": ["a search for a fragment's poses with the learned potential PET-MAD (101 atoms): 995 s on 16 vCPUs (AMD EPYC).", "a search for a step's saddles with the learned potential PET-MAD (101 atoms): 1,371 s on 16 vCPUs (AMD EPYC).", "rev-vdW-DF2 search for a saddle and its ends in our DFT code, with the learned potential PET-MAD choosing the steps (101 atoms): 727 s on 16 vCPUs (AMD EPYC).", "rev-vdW-DF2 relaxation of a slab in our DFT code (90 atoms): 40 s on 16 vCPUs (AMD EPYC).", "rev-vdW-DF2 single point on a slab in our DFT code, with a search for lower electronic states, 3 runs (90 to 101 atoms): 27 to 258 s each on 16 vCPUs (AMD EPYC).", "r²SCAN+rVV10 single point on a slab in our DFT code, with a search for lower electronic states, 2 runs (90 to 101 atoms): 126 to 169 s each on 16 vCPUs (AMD EPYC).", "optB88-vdW single point on a slab in our DFT code, with a search for lower electronic states, 2 runs (90 to 101 atoms): 44 to 46 s each on 16 vCPUs (AMD EPYC).", "RPBE single point on a slab in our DFT code, with a search for lower electronic states, 2 runs (90 to 101 atoms): 29 to 63 s each on 16 vCPUs (AMD EPYC).", "searches for saddles and their ends with a learned potential, and not DFT (101 atoms): 38 s on one shared H100.", "rev-vdW-DF2 force constants of an adsorbate by finite differences in our DFT code, 2 runs (101 atoms): 610 to 618 s each on 16 vCPUs (AMD EPYC)."]}